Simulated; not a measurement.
{"formula": "Ag7CoF12", "space_group": "P-1", "property": "refractive index and optical absorption", "method": {"name": "r²SCAN+U by independent particles, moved to HSE06's gap, without excitons, local fields, phonons or spin–orbit coupling", "program": "dft", "known_error": "We have no test on magnets, and in our tests on 54 other crystals with direct gaps over 1.2 eV, it missed the refractive index measured below the gap by 3% on average."}, "notes": ["HSE06 can hold up moments and open a false gap in a compound that is really a metal, as many with one d electron or a mixed valence are.", "The onsets share the error of HSE06's gap. In our tests on 44 magnetic insulators of 3d metals, HSE06 missed the measured gap, mostly an edge of absorption, by 0.7 eV on average, and was usually too wide.", "Coordinates of k are in the reciprocal axes of the conventional cell.", "The remaining notes are on the crystal's structure and ground state.", "r²SCAN+U can choose the wrong magnetic order, or give one to a crystal that really has none.", "With a U, an order of the d orbitals can distort a crystal far more than it really does."], "caution": "Some of these results are doubtful; see the notes after them.", "structure": {"cell": {"a": 5.446, "b": 7.065, "c": 8.216, "alpha": 71.45, "beta": 85.56, "gamma": 68.27}, "sites": [["Ag", "1a", 0, 0, 0], ["Ag", "2i", 0.2287, 0.51, 0.878], ["Ag", "2i", 0.2797, 0.4828, 0.3759], ["Ag", "2i", 0.4332, 0.0383, 0.7529], ["Co", "1b", 0, 0, 0.5], ["F", "2i", 0.1781, 0.8413, 0.3484], ["F", "2i", 0.2285, 0.1562, 0.4296], ["F", "2i", 0.2311, 0.4112, 0.6598], ["F", "2i", 0.257, 0.1932, 0.0301], ["F", "2i", 0.2576, 0.8003, 0.6928], ["F", "2i", 0.2668, 0.623, 0.085]], "relaxed_in": "r²SCAN+U (U = 2.3 eV on Co)", "starting_structure": "a calculated one from the Alexandria database"}, "values": {"refractive_index_at_long_wavelengths": 2.65, "electronic_permittivity": 7.48, "refractive_index_at_589_nm": 1.16, "refractive_index_at_589_nm_by_polarisation": {"at 13° from c": 0.68, "at 33° from b": 1.12, "at 10° from a": 1.68}, "birefringence_at_long_wavelengths": 1.611, "birefringence_at_589_nm": 1.003, "abbe_number": null, "onset_of_direct_absorption_at_1_per_μm_eV": 0.96, "onset_above_band_gap_eV": 0.01, "onset_of_direct_absorption_at_10_per_μm_eV": 1.03, "direct_absorption_at_589_nm_per_μm": 24, "efficiency_of_an_ideal_solar_cell_0.5_μm_thick_by_direct_absorption_percent": 30.6}, "ground_state": {"method": "r²SCAN+U", "program": "dft", "energy_above_hull_meV_per_atom": 8, "magnetic_order": "ferrimagnetic", "kind_of_order_is_decided_in_this_method": false}, "notes_on_the_results": {"notes": ["Every transition is moved up by 0.71 eV, which makes the least direct gap 0.96 eV, as in HSE06. That is also its band gap, to within 0.02 eV.", "The transition across r²SCAN+U's least direct gap, at a point near k = (0.43, 0.54, 0.46), is forbidden or nearly so: its Kane energy 2|p|²/m is under 0.01 eV. No transition at that point up to 3.0 eV higher has a mean Kane energy of 1 eV. But absorption is strong just above that gap, so the transition across the least direct gap doesn't describe the edge.", "Some polarisation reaches 1 per μm at 0.96 eV, and at 1.14 eV all of them do, a spread of 0.18 eV. The first polarisation lies at 5° from c and the last at 36° from a, 87° apart.", "Up to 8 eV, the mean ε₂, smoothed by 0.1 eV, has peaks of 12 at 1.2 eV, 1.0 at 3.1 eV, 0.89 at 3.9 eV and 1.4 at 5.2 eV.", "Light of 589 nm lies above the direct gap, so the index there is the real part of a complex one, which we haven't tested and which can change fast with the wavelength. The mean index doesn't rise from 656 nm to 486, where it is 1.54 and 1.29, so it has no Abbe number.", "The mean indices, the absorption, its onsets and the efficiency are from n and k averaged over the three principal polarisations, whose permittivities are the eigenvalues of the complex tensor. The electronic permittivity is the mean of those eigenvalues in the static limit, and so needn't be the mean index squared. At 589 nm the three polarisations have indices of 0.69, 1.11 and 1.68, and coefficients 4πk/λ of 41, 23 and 7.7 per μm. The onsets that are given for single polarisations are for linear ones, which needn't be these. Where the polarisations differ much, a real film or powder can be far from their mean, depending on its grains' size and orientation. Strong transitions at lower photon energies push at least one polarisation's ε₁ near or below zero there. Local fields and those transitions' lifetimes would move and weaken that resonance, so the values at this wavelength are only rough.", "Sunlight (AM1.5G) offers 51.0 mA/cm² above the band gap of 0.95 eV, of which a film 500 nm thick on a mirror, with no reflection at its front, absorbs 50.3. With only the radiative loss of a perfect absorber with that gap, a film's efficiency would be 30.6%. That is as uncertain as the absorption near the edge.", "The shift exceeds the gap that it corrects, so the strength of the absorption near the edge is uncertain. Where that absorption is strong, the index is uncertain too, even at long wavelengths. In a magnet one shift for all transitions is crude, and those within an ion's own shell, which colour many such crystals, are missing.", "The remaining notes are on the crystal's structure and ground state.", "The crystal's relaxation moved far from the starting structure.", "The crystal's relaxation began in space group R-3 with 20 atoms in the primitive cell, and didn't keep that symmetry.", "The magnetic order is undecided, since the lowest states are too close to rank with confidence.", "The crystal has moments on Ag, which has no U, and in our tests on such compounds so narrow a gap in r²SCAN+U was typically a seventh of HSE06's."]}, "run_times": {"this_property": ["HSE06 single point with band energies, 3 runs (20 atoms, 36 k-points, spin-polarised): from 2.8 min (bands at 11 k-points) to 3.3 min (bands at 7 k-points) on 16 vCPUs (AMD EPYC), summing to 9.2 min.", "PBEsol+U single point, 2 runs (20 atoms, 12 k-points, spin-polarised): 18 to 20 s each on 4 vCPUs (AMD EPYC).", "PBEsol+U search for the lowest filling of the orbitals (20 atoms, 12 k-points, spin-polarised, light settings): 1.8 min on 4 vCPUs (AMD EPYC).", "r²SCAN+U single point with independent-particle optics (20 atoms, 144 k-points, 183 bands, k·p interpolation between the k-points, spin-polarised): 3.1 min on 16 vCPUs (AMD EPYC).", "r²SCAN+U single point with independent-particle optics (20 atoms, 144 k-points, 1 k-point for the optics, 29 empty bands, spin-polarised): 4.0 min on 16 vCPUs (AMD EPYC).", "Together these used 4.5 vCPU-hours."]}}